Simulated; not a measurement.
{"film": "amorphous In–Ga oxide (In:Ga = 3:1)", "defect": "one added H", "method": "Plane-wave PAW DFT in VASP 6.6.1, with the potentials In_d, Ga_d_GW, Zn, O and H, at 450 eV, in a periodic amorphous cell of about 72 metal atoms, made self-consistent at the one k-point (¼, ¼, ¼). Each run begins with a rough one in PBEsol, which in a charged cell gives a BRMIX warning, as it starts from neutral atoms. Every run is a single point at a structure that r²SCAN relaxed in our DFT code, in a cell that a learned potential had quenched. A defect's structure is a minimum from a search about one site. It needn't be the lowest there, nor its charge the stable one. The cell has one defect for about 100 O, and a uniform background cancels any charge. Its O are matched to the perfect film's by the least movement, which also names any vacant site, and a distance from the defect is from the nearest of that site and its H. r²SCAN and LAK are meta-GGAs, and HSE06 is a screened hybrid. A shift is a core electron's binding energy, as XPS sees it, less its element's mean in the perfect cell. An initial-state shift has no hole, and is that of the depth of r²SCAN's 1s level, for the metals too. A shift with the hole comes from the cost in total energy of taking an electron from one atom's O 1s, In 3d, Ga 2p or Zn 2p shell and out of the cell, while the valence electrons relax, without spin, and the atoms and the other core electrons are held. That cost less the 1s level's depth is set against its mean over eight O, or two atoms of that metal, drawn at random from the perfect cell, and the difference is added to the initial-state shift. A defect's cell is aligned with the perfect one on the levels of the half of the atoms that lie furthest from the defect. The atoms described are any hydroxyl's O, the nearest metal to any H on metal and, where electrons are trapped, the nearby metal or pair of metals whose spheres gain most s electrons in r²SCAN. Beside an H, those must also match the metals that hold the electrons in our DFT code. If that leaves no O or no metal, the most changed one is added, which is that within 4 Å whose 1s level the defect moves most, up or down. In, Ga and Zn count as bonded to O within 2.65, 2.35 and 2.5 Å, and to H within 2.45, 2.2 and 2.25, and H to O within 1.3.", "film's_making": "The film is modelled by 8 cubic, periodic and stoichiometric cells of 180 atoms, with no surface and no hydrogen of their own. A learned potential cooled each from a melt, at 10 K/ps from 1,900 to 700 K, at no pressure. r²SCAN relaxed the cells to zero pressure, though a cube keeps a shear stress of about 1 GPa, and aged them: it put a vacancy (neutral, and +2) or a proton at each O, or a hydride beside each metal atom, relaxed, undid that and relaxed again, and kept any form that was over 0.04 eV lower with no O–O or metal–metal bond. A wider search can still find lower ones. A sputtered or ALD film isn't made so, and its structure may differ.", "known_errors": "An initial-state shift can have the wrong sign beside a defect: in our first 450 or so defects, r²SCAN's hole added 0.4 to 1.0 eV at a hydroxyl, and took 0.3 to 1.0 eV from a metal with trapped electrons, 0.2 ± 0.1 from a hydride's metal and 0.1 ± 0.2 from an O beside a vacancy. Beside a charged defect that was alone, with no free carriers, the shifts would be roughly 0.2 eV higher for each positive charge and lower for each negative one, which can be 100% of them, and that isn't added. The few drawn atoms leave the zero of the shifts with a hole unsure by about 0.04 eV, or 8% of a shift of 0.5 eV. In five defects' cells, a cutoff of 600 eV or four k-points moved r²SCAN's shifts by at most 0.01 eV, or 2% of their mean size. Between gases, such shifts were within about 5% of those of PySCF with all electrons, though each metal had only two or three gases. No larger cell was tried, and no second code has repeated a film.", "lab_check": "Against hydroxyls' measured O 1s shifts in eight crystalline hydroxides and oxyhydroxides, r²SCAN's were 14% (0.16 eV) off on average, mostly too small, which passes our bar of 25%. LAK's and HSE06's were 12% off. In amorphous InGaZnO₄, ZnGa₂O₄ and ZnAl₂O₄, seven separations of O 1s from a metal's line, less the same in that metal's own oxide, were 92% (0.23 eV) off in r²SCAN, which misses that bar, though the sources themselves scatter by 0.1 to 0.3 eV. The shifts of metal–metal bonds in GaSe and InSe had the right sign and were 33% too small, but are too few for a test. No shift at a vacancy or a hydride was checked.", "series": "XPS shifts: added H atoms in amorphous In–Ga oxide (In:Ga = 3:1)", "cell": {"name": "cell 3, site 144", "atoms_with_no_defect": "In54 Ga18 O108", "side_Å": 13.35, "film's_density_g/cm³": 6.51}, "charge": "−1", "hydrogen_is": "a hydroxyl", "atoms_within_4_Å_of_the_defect_or_described_below,_by_their_numbers_in_this_cell,_xyz_in_Å": "H 180: 0.00 0.00 0.00; O 112: -0.74 0.63 -0.22; O 74: 1.10 -1.17 0.18; In 38: -0.68 -2.24 -0.71; In 3: 0.37 2.18 -1.19; O 107: -0.36 -0.96 -2.34; O 175: -1.70 -1.70 0.96; In 50: -2.13 0.32 1.47; In 23: 2.58 -0.47 -1.19; Ga 59: 1.61 -1.39 1.94; O 144: 1.20 2.48 0.89; In 10: -2.20 -0.10 -2.17; O 140: 1.82 1.24 -2.35; O 90: 0.30 -1.40 3.19; O 178: -1.37 2.03 -2.52; O 131: 2.78 0.12 2.17; O 163: -1.22 1.37 3.06; Ga 60: 2.87 1.85 1.21; O 113: 2.10 -2.10 -2.43; O 166: 3.75 1.17 -0.28; O 114: -2.76 -2.26 -1.68; In 37: -3.04 2.76 0.54", "about_this_form": ["In r²SCAN this form's highest filled level lies over the conduction edge or within 0.3 eV of it, so in a larger cell the band may take its electrons.", "Its H is bonded as at charge +1, and metals nearby trap the two further electrons. Except in Ga-rich films with no In, such forms nearly always lie over their site's form at +1 in HSE06, even with the Fermi level at the conduction edge."], "atoms": [{"line": "O 1s of atom 112", "is": "a hydroxyl's O", "neighbours_(and_how_many_O_each_metal_has)": "In at 2.14 Å (5 O), In at 2.21 Å (5 O), In at 2.54 Å (6 O); H at 1.002 Å", "from_the_defect_Å": 1.0, "in_the_perfect_film": "In at 2.13 Å (5 O), In at 2.16 Å (6 O), In at 2.22 Å (5 O), In at 2.31 Å (6 O)", "moved_from_there_Å": 1.02, "initial-state_shift_in_r²SCAN_eV": 0.41, "of_which_the_change_from_the_perfect_film_eV": -0.1, "shift_with_the_hole_eV": {"r²SCAN": 0.81, "LAK": 0.9, "HSE06": 0.78}}, {"line": "In 3d of atom 37", "is": "a metal with a share of the trapped electrons", "neighbours": "O at 2.11, 2.16 and 2.19 Å; nearest metal In at 2.77 Å", "from_the_defect_Å": 4.14, "in_the_perfect_film": "O at 2.11, 2.12, 2.16, 2.21, 2.26 and 2.43 Å; nearest metal In at 3.09 Å", "moved_from_there_Å": 0.53, "s_electrons_gained_in_r²SCAN": 0.27, "initial-state_shift_in_r²SCAN_eV": 0.04, "of_which_the_change_from_the_perfect_film_eV": -0.15, "shift_with_the_hole_eV": {"r²SCAN": -0.55, "LAK": -0.58, "HSE06": -0.59}}], "other_atoms_within_4_Å": {"columns": "the atom (and its neighbours), its distance from the defect in Å, its initial-state shift in r²SCAN, and the change in that from the perfect film, in eV", "rows": ["O 74 (In2Ga) 1.62 0.16 0.21", "In 38 (5 O) 2.45 0.07 0.13", "In 3 (5 O) 2.52 0.24 -0.15", "O 107 (In3) 2.55 -0.35 -0.25", "O 175 (In3) 2.59 -0.58 -0.22", "In 50 (5 O) 2.60 -0.12 -0.10", "In 23 (6 O) 2.88 -0.25 0.02", "Ga 59 (4 O) 2.88 0.13 0.21", "O 144 (In2Ga) 2.89 0.09 -0.16", "In 10 (6 O) 3.09 0.16 0.02", "O 140 (In3) 3.22 -0.05 -0.05", "O 90 (InGa2) 3.50 -0.40 -0.12", "O 178 (In3Ga) 3.52 0.24 0.12", "O 131 (In2Ga2) 3.53 0.56 0.14", "O 163 (In3, was In4) 3.57 -0.56 -0.73", "Ga 60 (4 O) 3.62 0.10 0.04", "O 113 (In4) 3.84 -0.29 -0.06", "O 166 (In2Ga) 3.93 -0.03 -0.06", "O 114 (In4) 3.94 0.17 0.32"]}, "initial-state_shifts_in_r²SCAN_of_the_cell's_107_O_other_than_a_hydroxyl's": {"mean_change_from_the_perfect_film_of_the_12_within_4_Å_eV": -0.07, "greatest_eV": {"here": 0.8, "at_the_same_sites_in_the_perfect_film": 0.73}, "number_over_+0.8_eV": {"here": 0, "at_the_same_sites_in_the_perfect_film": 0}}, "rough_addition_to_the_shifts_beside_the_defect_if_it_were_alone,_with_no_background_or_free_carriers,_as_a_point_charge_in_the_film's_calculated_static_permittivity_eV": -0.17, "mean_seconds_for_one_hole_on_16_vCPUs,_with_the_last_two_starting_from_r²SCAN's_orbitals": {"the start in PBEsol": 282, "r²SCAN": 382, "LAK": 498, "HSE06": 2717}, "run_times": ["r²SCAN ground state, with core levels and field gradients, in VASP, 2 runs (180 to 181 atoms): 481 to 660 s each on 16 vCPUs (AMD EPYC, Intel Xeon).", "single points with a core hole in r²SCAN, then LAK, then HSE06, in VASP, 2 runs (181 atoms): 3,464 to 4,297 s each on 16 vCPUs (AMD EPYC, Intel Xeon).", "LAK ground state, with core levels and field gradients, in VASP (181 atoms): 1,106 s on 16 vCPUs (AMD EPYC).", "HSE06 ground state, with core levels and field gradients, in VASP (181 atoms): 3,368 s on 16 vCPUs (AMD EPYC)."]}